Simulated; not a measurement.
{"formula": "PdAu2Bi", "space_group": "Pmmn", "property": "optical response and colour of a metal", "method": {"name": "r²SCAN", "program": "dft", "known_error": "In our tests on 21 metals, its reflectance near 633 nm missed the measured one by 4 percentage points in the median, but by 19 to 28 in copper, TiN and AuAl₂, and in an earlier test by 38 in VN."}, "notes": ["The spectrum is that of independent particles, without local fields or spin–orbit coupling. The free electrons' damping isn't calculated, but taken as 0.1 eV. The transitions between bands are smeared by 0.1 eV, and their lifetimes, which would smooth peaks and dips, are left out.", "A reflectance is a flat surface's at normal incidence, and the colour is that of its mirror reflection in daylight. They and ε are means over polarisations. The film is free-standing and has that mean ε, and the sunlight is AM1.5G. The sphere is far smaller than the wavelength, and a value for a range is a mean over photon energy.", "r²SCAN puts the filled d bands of Au too high, so any transitions from them begin too low, in a true metal by some tenths of an eV.", "The lowest plasmon is taken as the first energy at which ε₁ rises through zero with an ε₂ under 2, or under 5 if that zero is sharp. The strongest peak of energy loss can lie far higher. Over 8 eV ε₁ often grazes zero, so the plasmon can be many eV wide, and another zero could have counted. Its energy hasn't been tested against measurement."], "values": {"unscreened_plasma_energy_of_free_electrons_eV": 4.71, "least_unscreened_plasma_energy_over_polarisations_eV": 4.04, "polarisation_of_plasmon_and_onset": "along a", "lowest_plasmon_eV": 10.78, "interband_onset_eV": null, "reflectance_percent": {"450 nm": 58, "550 nm": 61, "633 nm": 65, "650 nm": 65}, "permittivity_at_633_nm": {"ε1": -9.6, "ε2": 22}, "interband_ε2": {"0.5 eV": 66, "0.75 eV": 67, "1 eV": 55, "1.25 eV": 47, "1.5 eV": 33, "2 eV": 21, "3 eV": 13, "5 eV": 6.4}, "plasmonic_quality_−ε1/ε2_at_633_nm": 0.43, "colour_CIELAB": {"L*": 83, "a*": 1, "b*": 3, "C*": 4}, "sunlight_absorbed_by_an_opaque_piece_percent": 34, "daylight_through_a_10_nm_film_percent": 21, "width_of_hyperbolic_range_eV": 0.0, "absorption_of_a_small_sphere_in_water_um2_per_um3": {"400 to 700 nm": 15, "700 to 1350 nm": 3.6}, "mean_interband_ε2_from_800_to_2500_nm": 54}, "structure": {"origin_choice": 2, "cell": {"a": 4.562, "b": 5.69, "c": 6.102}, "sites": [["Pd", "2a", 0.25, 0.25, 0.2219], ["Au", "4e", 0.25, 0.0018, 0.636], ["Bi", "2b", 0.25, 0.75, 0.0926]], "relaxed_in": "r²SCAN", "starting_structure": "a calculated one from the Alexandria database"}, "ground_state": {"method": "r²SCAN", "program": "dft", "energy_above_hull_meV_per_atom": 61, "magnetic_order": "none"}, "notes_on_the_results": {"notes": ["The free electrons' plasma energy is 4.71 eV (5.3 along a, 4.0 along b and 4.7 along c). The plasmon is given for light polarised along a, where the crystal conducts best. With the transitions between bands, the lowest plasmon lies at 10.78 eV, where that polarisation's ε₁ rises through zero and ε₂, with the free electrons' part, is 1.7.", "Up to 8 eV, the mean ε₂ of the transitions between bands has a local peak of 70 at 0.6 eV. For light polarised along a, the ε₂ of the transitions between bands is already over 1 at 0.3 eV, the lowest energy that is looked at, so no onset is given. A clear window, in which it stays under 1 just above the plasmon, is looked for only where the plasmon lies under 5 eV.", "At 633 nm, depending on the polarisation, it reflects 60% along a, 67% along b and 67% along c, a contrast of 7 points.", "The absorption of a small sphere of it in water has no strong, clear peak between 0.5 and 5 eV, but rises to 82 μm² per μm³ by 5 eV. The sphere's plasmon needs ε₁ near −3.5 and a small ε₂.", "From 0.42 eV to 1.08 eV, ε₁ is negative for one polarisation and positive for another. But to count as hyperbolic it has to be larger in size than ε₂ in both, and no such range is 0.05 eV wide. Within that stretch it comes nearest at 0.57 eV, where ε is −33 + 63i along a, 24 + 76i along b and −34 + 100i along c."]}, "run_times": {"this_property": ["r²SCAN single point with independent-particle optics (8 atoms, 384 k-points, 192-point k-mesh for the optics, 128 bands, k·p interpolation between the k-points): 1.9 min on 4 vCPUs (AMD EPYC)."]}}